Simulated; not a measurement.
{"material": "amorphous C₄₆Si₃₅B₁₁N₈ at 2.866 g/cm³", "nominal_atomic_percent": {"B": 11.0, "C": 46.0, "N": 8.0, "Si": 35.0}, "how_its_cells_were_made": "Learned potentials (NEPs) cooled 6 melts of about 100 atoms (starting temperature 3700 to 4600 K) at 9.2 to 32 K/ps, at the stated density. Of several coolings of each, the amorphous one of lowest energy was annealed by the learned potential PET-MAD. The amorphous ones were 5 from NEP89 and 1 from the NEP fitted to PBEsol. VASP, in r²SCAN+rVV10 without spin, then relaxed each glass's atoms at 0 K. Springs hindered gas molecules from forming while it was hot. The density is an input. So fast a quench leaves far more dangling bonds than a real film has, and the composition may really crystallise or unmix.", "cell": "Number 5 of 6. One cell's values scatter about the glass's.", "atoms_in_the_cell": {"B": 10, "C": 45, "N": 8, "Si": 34}, "structure": {"method": "A learned potential's quench, last relaxed in r²SCAN+rVV10 by our DFT code.", "cubic_cell_side_angstrom": 9.98, "positions_angstrom": {"B": [[3.0, 7.34, 3.96], [1.69, 3.61, 0.58], [9.94, 8.81, 5.98], [8.77, 9.71, 3.85], [1.96, 9.78, 4.26], [8.86, 6.52, 0.27], [8.74, 5.62, 5.8], [5.15, 3.5, 6.35], [2.24, 0.92, 9.68], [0.4, 7.41, 0.74]], "C": [[0.3, 6.55, 9.24], [3.71, 6.3, 2.99], [3.46, 7.57, 0.64], [2.13, 4.32, 4.39], [2.99, 4.5, 0.29], [3.71, 1.1, 0.0], [3.05, 7.13, 5.53], [7.54, 6.91, 9.33], [8.8, 1.23, 4.52], [5.63, 0.01, 1.33], [1.55, 0.06, 0.87], [2.12, 8.56, 3.28], [7.27, 8.26, 2.44], [4.41, 3.31, 2.74], [8.54, 2.28, 1.46], [2.89, 0.98, 4.04], [9.27, 1.7, 7.61], [0.12, 5.38, 2.21], [9.48, 8.52, 7.43], [8.87, 5.4, 1.39], [3.79, 2.55, 6.31], [6.09, 8.53, 1.56], [9.95, 6.18, 5.08], [8.88, 5.04, 7.29], [6.05, 2.88, 0.04], [9.04, 8.45, 4.77], [7.27, 3.9, 3.46], [8.23, 9.28, 2.46], [0.03, 7.36, 4.28], [9.57, 1.39, 0.91], [0.91, 1.32, 1.38], [0.55, 8.98, 0.37], [1.62, 2.56, 1.81], [1.04, 7.52, 3.25], [1.23, 9.69, 5.68], [1.93, 4.68, 7.16], [7.12, 3.79, 9.31], [5.1, 4.85, 5.38], [0.89, 6.63, 2.04], [5.8, 5.54, 1.13], [0.43, 3.65, 9.6], [4.29, 0.26, 1.09], [4.63, 6.06, 8.18], [4.28, 3.11, 7.63], [6.8, 3.04, 6.3]], "N": [[7.78, 9.74, 9.44], [7.02, 0.15, 6.75], [2.49, 8.32, 8.07], [5.33, 8.71, 8.55], [6.11, 7.57, 6.0], [5.77, 1.28, 4.49], [4.23, 9.62, 6.23], [7.17, 7.05, 3.25]], "Si": [[6.92, 4.47, 5.15], [0.79, 3.91, 3.14], [3.92, 7.69, 8.87], [4.9, 7.05, 1.73], [2.09, 3.17, 5.89], [3.92, 4.7, 3.91], [8.78, 2.73, 3.31], [4.75, 6.41, 6.26], [4.78, 2.12, 9.01], [5.7, 9.04, 6.87], [3.11, 2.06, 2.71], [2.72, 8.76, 6.41], [3.41, 4.65, 8.34], [6.29, 5.57, 9.29], [4.72, 4.02, 1.07], [2.63, 6.1, 1.35], [7.52, 7.26, 5.0], [2.91, 9.08, 1.63], [0.3, 1.44, 5.91], [5.96, 2.48, 3.22], [0.87, 8.26, 8.68], [8.91, 9.71, 0.78], [7.96, 3.38, 7.66], [0.52, 4.94, 8.29], [8.69, 3.82, 0.43], [0.49, 1.88, 9.04], [8.78, 6.82, 8.01], [6.63, 8.47, 9.65], [7.15, 1.39, 5.53], [4.2, 1.09, 5.29], [6.73, 1.59, 1.31], [1.75, 5.73, 5.61], [8.38, 0.05, 7.83], [7.25, 5.44, 2.35]]}}, "density": {"method": "It's an input.", "g_per_cm3": 2.87}, "pressure": {"method": "The static pressure at that density, in r²SCAN+rVV10 by our DFT code.", "known_error": "It was within 1.5 GPa of VASP's in 19 films. It depends on the quench, and isn't a prediction of a deposited film's stress.", "gpa": -1.1}, "thermal_conductivity": {"method": "Calculated by the harmonic theory of Allen and Feldman, in r²SCAN+rVV10 without spin, by our plane-wave PAW DFT code. That relaxed the cell's atoms again at its volume, to 0.003 eV/Å, and found its force constants by perturbation theory, at 500 eV and the k-point (¼, ¼, ¼). They were interpolated to 4×4×4 wavevectors. The long-ranged forces of the Born charges are left out in this cell, where the filled and empty levels at that k-point, which may be a defect's, lie within 0.5 eV, and the levels there are smeared by 0.05 eV. A mode's diffusivity sums its couplings to the others by the heat flux, and we gave that sum's delta function a Gaussian's standard deviation of 2 meV, which is four spacings of the lower half of the modes. The modes have Bose–Einstein statistics, and the structure is frozen at every temperature. Anharmonicity, the long free paths of sound waves, any electrons' heat and a film's interfaces are left out.", "known_error": "It failed its check, and can read far too low. For 17 films of silicon nitride, silicon and carbon at room temperature, it gave a median 0.7 of the measured value, and 0.4 to 1.0 for eight in ten. It told them apart no better than one constant does. Hydrogenated silicon came out at a third of the measured value, and a bulk diamond-like carbon at under a tenth. Three carbon films read 0.8 to 1.5 at room temperature, and 0.4 to 0.9 at 100 K.", "cautions": ["Some of these results are doubtful; see the notes after them."], "at_300_k_w_per_m_k": 1.48, "along_x_y_and_z_at_300_k_w_per_m_k": [1.58, 1.39, 1.47], "by_temperature_w_per_m_k": {"100 K": 0.539, "150 K": 0.894, "200 K": 1.16, "250 K": 1.34, "300 K": 1.48, "400 K": 1.65, "500 K": 1.74, "600 K": 1.8}, "notes_on_the_results": {"cautions": ["In this cell, halving or doubling the Gaussian changes the value at 300 K by 11%.", "In this cell, halving or doubling the Gaussian changes the value at 100 K by 26%."]}}, "run_times": ["r²SCAN+rVV10 relaxation, perturbation theory and Allen–Feldman sums in our DFT code (97 atoms): 354 s on 16 vCPUs (AMD EPYC)."]}